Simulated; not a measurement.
{"formula": "Li2Y2NpS6", "space_group": "C2/m", "property": "relaxed structure and formation energy", "method": {"name": "r²SCAN", "program": "dft", "known_error": "On compounds of Pa to Cm in our tests, with or without rVV10, it missed over 50 measured formation enthalpies by 0.07 to 0.08 eV per atom and 147 volumes by 2.2% on average."}, "notes": ["A learned potential took the relaxation's first steps, and DFT finished it. No distortion of lower symmetry was looked for, except any that an order of spins or orbitals brings, so the crystal may be unstable against one.", "The values with spin–orbit coupling rest on a further run, with no atom moved and the spins started along c. All the others leave it out. With Pa to Cm we haven't tested the coupling's effect on the formation energy against measurement, and it can differ much between functionals and between programs.", "The hull is built from a list of measured and predicted phases of these elements, in the same method. Most of those were relaxed by a learned potential and then loosely by DFT, which in a few left the potential's cell as it was.", "In our tests the cohesive energies of 22 transition metals missed by 0.4 eV per atom on average, and a compound carries its elements' errors in proportion.", "In our tests the cohesive energies of Th to Cm missed by up to 1 eV per atom.", "A label such as S1 counts that element's sites, in the structure's order.", "The formation energy is relative to bcc Li, hcp Y (ferromagnetic in r²SCAN, unlike the real metal; the moments lower that metal by about 40 meV per Y atom), α-Np and orthorhombic S₈.", "Our list of phases has no other structure of this formula, so none was compared.", "A partly filled 5f shell has several states in r²SCAN, and a calculation can end in one that is up to 0.1 eV per atom above the lowest, with another gap and another ranking of the magnetic orders.", "The moments on neptunium are the spins alone, without the orbital moment, which opposes the spin and is usually as large or larger. The real moments on neptunium, and their order, may be quite different, or they may vanish.", "Neptunium has no stable isotope, so this crystal is radioactive.", "With spin–orbit coupling a gap in r²SCAN is usually too narrow, so it needn't be nearer the real one than the gap without.", "r²SCAN can choose the wrong magnetic order, or give one to a crystal that really has none."], "structure": {"cell": {"a": 6.856, "b": 11.854, "c": 6.528, "beta": 109.96}, "sites": [["Li", "4g", 0, 0.1686, 0], ["Y", "4h", 0, 0.335, 0.5], ["Np", "2c", 0, 0, 0.5], ["S", "4i", 0.2431, 0, 0.2567], ["S", "8j", 0.2399, 0.1679, 0.7428]], "relaxed_in": "r²SCAN", "before_relaxation": {"source": "a calculated one from the Alexandria database", "space_group": "C2/m", "cell": {"a": 6.856, "b": 11.844, "c": 6.541, "beta": 109.89}, "sites": [["Li", "4g", 0, 0.1675, 0], ["Y", "4h", 0, 0.3347, 0.5], ["Np", "2c", 0, 0, 0.5], ["S", "4i", 0.2417, 0, 0.2562], ["S", "8j", 0.2395, 0.1672, 0.7436]]}}, "values": {"formation_energy_eV_per_atom": -2.03, "energy_above_hull_meV_per_atom": 28, "cohesive_energy_eV_per_atom": 5.07, "band_gap_eV": 1.51, "gap_is_direct": false, "least_direct_gap_eV": 1.52, "density_g_per_cm3": 4.14, "volume_Å3_per_atom": 22.67, "magnetic_order": "antiferromagnetic", "kind_of_order_is_decided_in_this_method": true, "net_moment_μB_per_formula_unit": 0.0, "formation_energy_with_spin_orbit_eV_per_atom": -2.028, "band_gap_with_spin_orbit_eV": 1.36, "dimensions_of_bonding": 3, "is_polar": false, "nearest_neighbours_Å": {"Np–S": 2.67, "Y–S": 2.71, "Li–S": 2.72}, "neighbours": {"Li": "6 S (2 at 2.72, 2 at 2.77 and 2 at 2.78 Å) [LiS₆ octahedron]", "Y": "6 S (2 at 2.71, 2 at 2.75 and 2 at 2.76 Å) [YS₆ octahedron, angles 86 to 95°]", "Np": "6 S (2 at 2.67 and 4 at 2.72 Å) [NpS₆ octahedron, angles 86 to 94°]", "S1": "1 Np at 2.67 Å, 2 Y at 2.75 Å and 2 Li at 2.77 Å", "S2": "2 Y at 2.71 and 2.76 Å, 1 Np at 2.72 Å and 2 Li at 2.72 and 2.78 Å"}, "shortest_distances_of_other_pairs_Å": {"Li–Y": 3.81, "Li–Np": 3.83, "Y–Y": 3.91, "Li–Li": 3.93, "Y–Np": 3.95}, "lowest_mixture_of_other_formulas": [{"formula": "LiYS2", "space_group": "R-3m", "share_of_atoms": 0.727, "formation_energy_eV_per_atom": -2.123, "structure_is_from": "the Materials Project"}, {"formula": "Np3S5", "space_group": "Pnma", "share_of_atoms": 0.182, "formation_energy_eV_per_atom": -2.105, "structure_is_from": "the Materials Project"}, {"formula": "NpS3", "space_group": "P2_1/m", "share_of_atoms": 0.091, "formation_energy_eV_per_atom": -1.451, "structure_is_by_analogy": true}], "energy_above_that_mixture_meV_per_atom": 28}, "notes_on_the_results": {"notes": ["Through its 6 S, Li shares edges with 3 Li, 4 Y and 2 Np, and corners with 4 Y and 2 Np. Through its 6 S, Y shares edges with 4 Li, 3 Y and 3 Np, and corners with 4 Li. Through its 6 S, Np shares edges with 4 Li and 6 Y, and corners with 4 Li.", "Its gap is called direct or indirect in the zone of the magnetic cell, which is twice as large as the crystal's primitive cell and folds its bands. r²SCAN puts the filled 5f levels of neptunium too high and the empty ones too low, so the real gap may be much wider than r²SCAN's."]}, "run_times": {"relaxation_and_ground_state": ["The learned potential PET-OMat, first guess at the structure, which DFT may not use (11 atoms): 10 s on 4 vCPUs (Intel Xeon).", "r²SCAN single point, 10 runs: from 4 s (11 atoms, 3×3×3 k-mesh, light settings) to 46 s (22 atoms, 12 k-points, spin-polarised, light settings) on 4 vCPUs, summing to 3.8 min.", "r²SCAN single point, 5 runs (spin-polarised): from 25 s (22 atoms, 18 k-points, light settings) to 89 s (22 atoms, 96 k-points) on 16 vCPUs, summing to 3.5 min.", "r²SCAN relaxation (11 atoms, 36 k-points, spin-polarised, 7 steps): 36 s on 16 vCPUs (AMD EPYC).", "r²SCAN single point with band energies, 4 runs (22 atoms, spin-polarised): from 17 s (12 k-points, bands at 10 k-points) to 68 s (96 k-points, bands at 53 k-points) on 16 vCPUs, summing to 3.1 min.", "r²SCAN+SOC single point with band energies, 2 runs (22 atoms, 12 k-points): 2.3 min (bands at 10 k-points) and 17 min (with a search for the band edges over many further k-points) on 16 vCPUs (Intel Xeon).", "Together these used 7.4 vCPU-hours."]}}